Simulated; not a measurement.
{"series": "CCHCHCHC* → CHCHCHC* + C* on CsCl-type RuSi(110)", "what_changes": "the layer that covers the face", "about": "These values are gathered from the members' own records, and the series may have further members that aren't given here. A pair of members is compared in the methods that have both. The methods disagree on it if two put it in opposite orders, each by more than any stated margin, and it's otherwise too close to tell if one is within that margin. Signs are counted likewise. A percentage is null where the mean size is within the margin. Agreement between methods doesn't show that they're right.", "quantities": [{"quantity": "the top above the reactants, in eV", "methods_and_checks": ["Plane-wave PAW DFT. rev-vdW-DF2 made the structures and vibrations, from starts that learned potentials proposed, and r²SCAN+rVV10, optB88-vdW and RPBE are single points on those structures. optB88-vdW is close kin to rev-vdW-DF2, so their agreement shows little. RPBE has no dispersion, so it binds large fragments too weakly, to the slab and to each other. A star marks what is adsorbed. Energies are electronic, with no zero-point energy unless they say so. PET-MAD ran with D3 dispersion. A covered cell keeps its whole layer, and no barrier to getting through that is counted. Against 15 barriers of small molecules on Ru, Rh, Ir and NiAl, derived from measurements (three are those of functionals that match molecular beams, one of them RPBE), the mean absolute error was 0.41 eV (46% of the mean size) in rev-vdW-DF2, 0.50 (55%) in r²SCAN+rVV10, 0.35 (39%) in optB88-vdW and 0.16 (18%) in RPBE. On average rev-vdW-DF2 put the 7 from the gas 0.56 eV (77%) too low, the 5 splittings on the surface 0.29 eV (31%) too low and the 3 recombinations 0.28 eV (22%) too high. In rev-vdW-DF2, 29 differences between them of over 0.2 eV (0.87 on average) were 58% off, and 86% had the right sign. So rev-vdW-DF2 missed our pass mark (0.2 eV and 25%, with differences under 50% off and 85% right in sign). RPBE met it. Trends between faces are barely tested. No measured case had a halogen, a precursor or a large ligand, or was on Mo or a silicide. That check is of clean faces. Among spectators only two values were checked, water's binding among O on Ru and CO's barrier to burning among O on Rh (with 0.44 of a layer, against the measured 0.5), and the mean absolute error was 0.18 eV (20% of the mean size) in rev-vdW-DF2, 0.33 (37%) in r²SCAN+rVV10, 0.18 (21%) in optB88-vdW and 0.27 (30%) in RPBE. These are too few for a pass."], "members": [{"member": "none", "rev-vdW-DF2": 1.66, "r²SCAN+rVV10": 1.72, "optB88-vdW": 1.65, "RPBE": 1.73}, {"member": "Si*, 14 in the cell, or 14.4 a nm²", "note": "Its own record lists doubts. ", "rev-vdW-DF2": 1.72, "r²SCAN+rVV10": 1.74, "optB88-vdW": 1.66, "RPBE": 1.82}], "agreement": {"margin": 0.05, "all methods but RPBE": {"on_each_member's_sign": {"agree": 2, "disagree": 0}, "on_each_pair's_order": {"agree": 0, "disagree": 0, "too_close_to_tell": 1}}, "all methods": {"on_each_member's_sign": {"agree": 2, "disagree": 0}, "on_each_pair's_order": {"agree": 0, "disagree": 0, "too_close_to_tell": 1}}, "r²SCAN+rVV10 against rev-vdW-DF2": {"on_each_member's_sign": {"agree": 2, "disagree": 0}, "on_each_pair's_order": {"agree": 0, "disagree": 0, "too_close_to_tell": 1}, "mean_difference": 0.04, "mean_absolute_difference_as_percent_of_the_mean_size": 2.4, "mean_absolute_difference_in_changes_between_members_as_percent_of_their_mean_size": 66.7}, "optB88-vdW against rev-vdW-DF2": {"on_each_member's_sign": {"agree": 2, "disagree": 0}, "on_each_pair's_order": {"agree": 0, "disagree": 0, "too_close_to_tell": 1}, "mean_difference": -0.035, "mean_absolute_difference_as_percent_of_the_mean_size": 2.1, "mean_absolute_difference_in_changes_between_members_as_percent_of_their_mean_size": 83.3}, "RPBE against rev-vdW-DF2": {"on_each_member's_sign": {"agree": 2, "disagree": 0}, "on_each_pair's_order": {"agree": 1, "disagree": 0}, "mean_difference": 0.085, "mean_absolute_difference_as_percent_of_the_mean_size": 5.0, "mean_absolute_difference_in_changes_between_members_as_percent_of_their_mean_size": 50.0}}}]}